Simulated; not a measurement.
{"step": "NH3* + F* → NH2* + HF*", "face": "β-Mo₂N(001)", "about": "Part of a network of reactions for the thermal atomic layer deposition of Mo2N on itself. The slab was cut from the crystal at rev-vdW-DF2's lattice (a = 4.244, c = 7.987 Å), and is 10.3 Å thick, with its lowest 67% of atoms held and Mo and N outermost. In rev-vdW-DF2 it had the lowest surface energy of 12 endings with the film's own formula, of 8 low-index faces that aren't polar, each in its smallest cell. In rev-vdW-DF2's tests of this slab with Cl, CO and an adatom, a finer k-mesh than the energies' moved an energy of adsorption by up to 0.03 eV (1.3%), a wider cell (where the site was the same) by 0.01 eV (0.4%), and more held layers by 0.01 eV (0.6%), where the percentages are of those energies' mean size. In rev-vdW-DF2 3.5% of the bulk crystal's phonon modes are imaginary, down to 125i cm⁻¹, so it may distort, though this slab didn't. By that functional's static energies this ending would take up more N wherever the film is stable, so a lone fragment here binds to a face that would probably be partly covered. Vibrations are taken on a rigid slab, so by the reduced mass the stretch of a bond to one of its N, other than H's, can be a quarter or more too low. The film is taken to be this form of the crystal, though it may grow in another, or be amorphous.", "method": "Plane-wave PAW DFT in our DFT code. rev-vdW-DF2 made the structures and vibrations, from starts that learned potentials proposed, and r²SCAN+rVV10, optB88-vdW and RPBE are single points on those structures. optB88-vdW is close kin to rev-vdW-DF2, so their agreement shows little, and RPBE has no dispersion, so it binds large fragments too weakly. A star marks what is adsorbed. Each fragment is alone in its cell on a clean face, where a film that grows is crowded and rough. Energies are electronic, with no zero-point energy unless they say so. The slab is Mo72N36, with its lowest 72 atoms held, in a cell of 1.08 nm² by 25 Å, with a dipole correction. Its k-mesh is 2×2 shifted for structures and 3×3 shifted for energies, which are extrapolated from a Gaussian smearing of 0.2 eV. Each energy had a search for lower electronic states. rev-vdW-DF2's also tested for a magnet, and the other methods have spin only where it found one. Wavenumbers are with the slab held still, so by the reduced mass the stretch of a bond to one of its atoms is too low, by up to about half where that atom is much the lighter. Reactants and products are each at their lowest found, and apart, from runs that aren't among those timed here. Atoms count as bonded within 1.22 times the sum of their covalent radii plus 0.1 Å, and hollows of different stacking aren't told apart.", "search": "The learned potential PET-MAD began 18 scans and 40 guesses with the bonds half made, and refined the lowest, which it also tried at 24 other places. Another learned potential climbed from 32 copies of the lowest tops. DFT tried 3 of the lowest paths, and a lower one may exist. Moves between sites and conformers are taken to be faster than the step. One calculator jumped between all these structures, which is the likely cause of any warning on its trajectory's energy.", "known_errors": ["Against 15 barriers of small molecules on Ru, Rh, Ir and NiAl, derived from measurements (three are those of functionals that match molecular beams, one of them RPBE), the mean absolute error was 0.41 eV (46% of the mean size) in rev-vdW-DF2, 0.50 (55%) in r²SCAN+rVV10, 0.35 (39%) in optB88-vdW and 0.16 (18%) in RPBE. On average rev-vdW-DF2 put the 7 from the gas 0.56 eV (77%) too low, the 5 splittings on the surface 0.29 eV (31%) too low and the 3 recombinations 0.28 eV (22%) too high. In rev-vdW-DF2, 29 differences between them of over 0.2 eV (0.87 on average) were 58% off, and 86% had the right sign. So rev-vdW-DF2 missed our pass mark (0.2 eV and 25%, with differences under 50% off and 85% right in sign). RPBE met it. Trends between faces are barely tested. No measured case had a halogen, a precursor or a large ligand, or was on Mo or a silicide.", "A random 162 steps were searched again on PET-MAD alone, about three times as hard and from another seed. In rev-vdW-DF2 its top was over 0.1 eV lower (about 14% of a typical barrier) in 24, and that much higher in 11. Only 10 of the lower ones were converged saddles that lead to the products, and those were at most 0.5 eV lower.", "As a test of the program alone, VASP made r²SCAN+rVV10 single points on the same structures for 1099 steps of smaller fragments without spin. Its barriers differed from our DFT code's by a mean 0.004 eV (0.6% of their mean size), and by at most 0.03."], "outcome": "The top is a saddle that was converged on DFT's forces, with a negative curvature along its mode. DFT relaxations from its two sides gave the structures before and after it. Those could stop at 0.05 eV/Å, so either may be a shelf and no true minimum.", "top_above_the_reactants_eV": {"rev-vdW-DF2": 1.25, "r²SCAN+rVV10": 1.29, "optB88-vdW": 1.3, "RPBE": 1.39, "range": "0.14 eV, 11% of their mean size (0.05 eV without RPBE)"}, "reaction_energy_eV": {"rev-vdW-DF2": 1.17, "r²SCAN+rVV10": 1.26, "optB88-vdW": 1.24, "RPBE": 1.29, "range": "0.12 eV, 10% of their mean size (0.09 eV without RPBE)", "signs": "agree"}, "rates": {"about": "By transition-state theory, at kT/h over the highest in free energy of the top and the two sides, with no tunnelling, diffusion or count of equivalent paths. Where two fragments meet, a constant is per site, and is to be multiplied by both coverages. The adsorbate's atoms vibrate harmonically on a rigid slab, with imaginary modes and those under 50 cm⁻¹ raised to that, which understates the entropy of what is loosely bound.", "°C": [200, 300, 400], "forward": {"rev-vdW-DF2_zero_point_change_to_the_top_eV": -0.08, "rev-vdW-DF2_prefactor_over_the_top_at_300_°C_per_s": "7.6e+11", "log10_rate_constant_per_s": {"rev-vdW-DF2": [-0.7, 1.5, 3.1], "r²SCAN+rVV10": [-1.1, 1.2, 2.8], "optB88-vdW": [-1.2, 1.1, 2.7], "RPBE": [-2.2, 0.3, 2.1], "range": [1.5, 1.2, 1.0], "range_without_RPBE": [0.5, 0.4, 0.4]}}, "backward": {"rev-vdW-DF2_zero_point_change_to_the_top_eV": 0.03, "rev-vdW-DF2_prefactor_over_the_top_at_300_°C_per_s": "3.0e+12", "log10_rate_constant_per_s": {"rev-vdW-DF2": [11.2, 11.5, 11.6], "r²SCAN+rVV10": [11.7, 11.9, 12.0], "optB88-vdW": [11.5, 11.6, 11.8], "RPBE": [11.1, 11.3, 11.5], "range": [0.6, 0.6, 0.5], "range_without_RPBE": [0.5, 0.4, 0.4]}}}, "in_rev-vdW-DF2": {"apart": {"NH3*": "N to 1 Mo", "F*": "F to 1 Mo", "HF*": "F to 1 Mo", "NH2*": "N to 2 Mo"}, "along_the_path": {"before": {"eV_against_the_top_on_the_structures_mesh": -1.42, "parting_N1–H2_Å": 1.04, "forming_H2–F5_Å": 1.99, "bonded": "N to 1 Mo; F to 1 Mo"}, "top": {"eV_against_the_top_on_the_structures_mesh": 0.0, "parting_N1–H2_Å": 2.29, "forming_H2–F5_Å": 0.96, "bonded": "N to 2 Mo; F to 1 Mo"}, "after": {"eV_against_the_top_on_the_structures_mesh": -0.06, "parting_N1–H2_Å": 2.97, "forming_H2–F5_Å": 0.98, "bonded": "N to 2 Mo; F to 1 Mo"}}, "at_the_top": {"bonds_to_the_slab_Å": {"N1–Mo(s)": [2.21, 2.27], "F5–Mo(s)": [2.38]}, "own_bonds_Å": {"N1–H3": 1.02, "N1–H4": 1.02, "H2–F5": 0.96}, "bader_charge_e": -0.54, "bader_charges_e": {"N1": -1.19, "H2": 0.69, "H3": 0.34, "H4": 0.35, "F5": -0.73}, "work_function_eV": {"clean": 4.15, "with_it": 3.85}, "d_band_centre_of_the_bonded_atoms_when_clean_eV": -0.32, "largest_move_of_a_slab_atom_Å": 0.18, "wavenumbers_cm-1": "232i 127 153 190 230 264 446 566 627 723 867 1485 3349 3402 3441", "structure_Å": "N1 0.00 0.00 1.48; H2 1.38 -1.75 1.98; H3 0.85 0.16 2.02; H4 -0.80 0.00 2.12; F5 2.33 -1.62 2.10; Mo(s) -0.33 -1.39 -0.29; Mo(s) -0.33 1.39 -0.21; Mo(s) 2.65 -1.55 -0.26"}}, "doubts": ["Some of these results are doubtful; see the notes after them."], "notes_on_the_results": {"doubts": ["NH3* had the program's warning on its electronic state: density in vacuum.", "The minimum just before the top, with the reactants side by side, lies 0.19 eV below them apart, so the barrier from there is that much higher."]}, "run_times": ["a search for a fragment's poses with the learned potential PET-MAD (112 atoms): 133 s on 16 vCPUs (AMD EPYC).", "a search for a step's saddles with the learned potential PET-MAD (113 atoms): 769 s on 16 vCPUs (Intel Xeon).", "rev-vdW-DF2 search for a saddle and its ends in our DFT code, with the learned potential PET-MAD choosing the steps, 2 runs (113 atoms): 1,450 to 3,357 s each on 16 vCPUs (Intel Xeon).", "rev-vdW-DF2 relaxation of a slab in our DFT code (108 atoms): 56 s on 16 vCPUs (AMD EPYC).", "rev-vdW-DF2 single point on a slab in our DFT code, with a search for lower electronic states, 3 runs (108 to 113 atoms): 35 to 1,474 s each on 16 vCPUs (AMD EPYC, Intel Xeon).", "r²SCAN+rVV10 single point on a slab in our DFT code, with a search for lower electronic states, 2 runs (108 to 113 atoms): 195 to 332 s each on 16 vCPUs (AMD EPYC, Intel Xeon).", "optB88-vdW single point on a slab in our DFT code, with a search for lower electronic states, 2 runs (108 to 113 atoms): 70 to 247 s each on 16 vCPUs (AMD EPYC, Intel Xeon).", "RPBE single point on a slab in our DFT code, with a search for lower electronic states, 2 runs (108 to 113 atoms): 113 to 180 s each on 16 vCPUs (Intel Xeon).", "searches for saddles and their ends with a learned potential, and not DFT (113 atoms): 18 s on one shared H100.", "rev-vdW-DF2 force constants of an adsorbate by finite differences in our DFT code (113 atoms): 1,843 s on 16 vCPUs (Intel Xeon)."]}